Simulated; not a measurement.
{"fragment": "SiHCl3", "formula": "SiHCl3", "covered_by": "Si*, 18 in the cell, or 14.5 a nm²", "face": "tetragonal WSi₂(112)", "about": "Part of a network of reactions for the thermal atomic layer deposition of WSi2 on itself. The slab was cut from the crystal at rev-vdW-DF2's lattice (a = 3.226, c = 7.858 Å), and is 8.4 Å thick, with its lowest 57% of atoms held and Si outermost. In rev-vdW-DF2 it had the lowest surface energy of 19 endings of 9 low-index faces that aren't polar, each in its smallest cell, at chemical potentials midway between those of the film's equilibria with its two neighbouring solids. In rev-vdW-DF2's tests of this slab with Cl, CO and an adatom, a finer k-mesh than the energies' moved an energy of adsorption by up to 0.005 eV (0.3%), a wider cell (where the site was the same) by 0.04 eV (2.4%), and more held layers by 0.09 eV (5.5%), where the percentages are of those energies' mean size. Its outer atoms shift off their symmetric places, in patterns that lie within 0.02 eV a cell of one another. The film is taken to be this form of the crystal, though it may grow in another, or be amorphous.", "method": "Plane-wave PAW DFT in our DFT code. rev-vdW-DF2 made the structures and vibrations, from starts that learned potentials proposed, and r²SCAN+rVV10, optB88-vdW and RPBE are single points on those structures. optB88-vdW is close kin to rev-vdW-DF2, so their agreement shows little. RPBE has no dispersion, so it binds large fragments too weakly, to the slab and to each other. A star marks what is adsorbed. Energies are electronic, with no zero-point energy unless they say so. PET-MAD ran with D3 dispersion. The slab is W24Si60, with its lowest 48 atoms held, in a cell of 1.24 nm² by 30 Å, with a dipole correction. Its k-mesh is 2×2 shifted for structures and 3×3 for energies, which are extrapolated from a Gaussian smearing of 0.2 eV. Each energy had a search for lower electronic states. rev-vdW-DF2's also tested for a magnet, and the other methods have spin only where it found one. In a bond or a structure the slab's atoms are marked (s) and the layer's (l), and z is from the slab's highest atom under the layer alone. Atoms count as bonded within 1.22 times the sum of their covalent radii plus 0.1 Å, and hollows of different stacking aren't told apart. Wavenumbers are with the slab held still, so by the reduced mass the stretch of a bond to one of its atoms is too low, by up to about half where that atom is much the lighter. The layer is held still too, so the stretch of a heavy atom's bond to one of its light atoms can be several times too low. The layer serves as the surface. Its atoms stay near their places in the lowest arrangement found in which all touch the slab, and none of the slab's moves by over about 1.8 Å. Each energy is taken against that layer alone. Whatever the equation names is added to the whole layer. Whether such a layer would form, or last at a process's temperature, isn't tested here.", "the_layer_alone_in_rev-vdW-DF2": {"copies_by_their_bonds": {"Si to 1 Si": 7, "Si to 2 Si and 1 W": 6, "Si to 2 Si": 2, "Si to 1 Si and 1 W": 1, "Si to 3 Si and 1 W": 1, "Si to 3 Si": 1}, "contacts_of_bonding_length_between_copies": {"Si–Si": 27}, "it_rebuilds_the_face": "It moves atoms of the slab by up to about 1.4 Å."}, "known_errors": ["Against 9 binding energies of H, O and small molecules on Ru, Rh and Ir, derived from measurements, the mean absolute error was 0.33 eV (29% of the mean size) in rev-vdW-DF2, 0.49 (43%) in r²SCAN+rVV10, 0.33 (29%) in optB88-vdW and 0.29 (25%) in RPBE. In rev-vdW-DF2, all of them were too strong. RPBE's error is mostly that of NH₃ and two alkanes, which it binds too weakly or not at all. In rev-vdW-DF2, 7 differences between them of over 0.2 eV (0.61 on average) were 25% off, and 100% had the right sign. So rev-vdW-DF2 missed our pass mark (0.2 eV and 25%, with differences under 50% off and 85% right in sign). Trends between faces are barely tested. No measured case had a halogen, a precursor or a large ligand, or was on Mo or a compound.", "That check is of clean faces. Among spectators only two values were checked, water's binding among O on Ru and CO's barrier to burning among O on Rh (with 0.44 of a layer, against the measured 0.5), and the mean absolute error was 0.18 eV (20% of the mean size) in rev-vdW-DF2, 0.33 (37%) in r²SCAN+rVV10, 0.18 (21%) in optB88-vdW and 0.27 (30%) in RPBE. These are too few for a pass.", "A lower arrangement may exist. A fragment that is no step's reactant has seldom had such a start.", "Of 161 random states and tops on covered faces, a search twice as long from another seed found one lower by over 0.1 eV for 29 (18%), by 1.12 eV at most, and only a higher one for 25. It found one for 1 of the 2 that had none.", "In 14 random cases with no spin in the narrower cells, VASP's r²SCAN+rVV10 gave the saddles' heights over their two ends within 0.008 eV of this program's on average (1.0% of their mean size), and 0.04 eV at worst."], "search": "The learned potential PET-MAD relaxed 112 starts, and then 64 changes to the lowest. The starts brought the free molecule down onto the layer, so a lower form may lie behind a barrier. Another learned potential relaxed the lowest again, with more starts. DFT relaxed 5 of the proposed structures.", "reaction": "SiHCl3(g) → SiHCl3*", "its_energy_eV": {"covered": {"rev-vdW-DF2": -0.42, "r²SCAN+rVV10": -0.43, "optB88-vdW": -0.52, "RPBE": 0.22, "range": "0.74 eV, 186% of their mean size (0.10 eV without RPBE)", "signs": "differ, but only by RPBE's"}, "clean": {"rev-vdW-DF2": -0.4, "r²SCAN+rVV10": -0.41, "optB88-vdW": -0.5, "RPBE": 0.22}}, "rise_from_the_clean_face_eV": {"rev-vdW-DF2": -0.02, "r²SCAN+rVV10": -0.02, "optB88-vdW": -0.01, "RPBE": 0.0, "range": "0.02 eV, of values near zero (0.01 eV without RPBE)", "signs": "too near zero to tell"}, "in_rev-vdW-DF2": {"bonded": "no bond to the slab", "bonded_on_the_clean_face": "no bond to the slab", "bonds_to_the_slab_Å": "none, and the nearest contact is 3.32 Å", "own_bonds_Å": {"Cl1–Si2": 2.04, "Si2–H3": 1.47, "Si2–Cl4": 2.06, "Si2–Cl5": 2.05}, "bader_charge_e": -0.05, "bader_charges_e": {"Cl1": -0.73, "Si2": 2.79, "H3": -0.62, "Cl4": -0.74, "Cl5": -0.75}, "work_function_eV": {"the_layer_alone": 4.77, "with_it": 4.7}, "wavenumbers_cm-1": "14 20 37 38 43 44 165 168 234 461 550 569 744 756 2240", "structure_Å": "Cl1 0.00 0.00 7.54; Si2 -0.24 -0.45 5.56; H3 -1.15 -1.59 5.40; Cl4 1.61 -0.92 4.78; Cl5 -0.99 1.20 4.60"}, "doubts": ["Some of these results are doubtful; see the notes after them."], "notes_on_the_results": {"doubts": ["In rev-vdW-DF2 3 of 5 starts of SiHCl3* didn't stay as they were. The lowest of those moved an atom of the surface by 1.8 Å, 0.11 eV above the given state."]}, "run_times": ["a search for a fragment's layers with the learned potential PET-MAD (113 atoms): 3,032 s on 16 vCPUs (AMD EPYC).", "anneals by molecular dynamics, and relaxations with a learned potential, and not DFT (102 atoms): 103 s on one shared H100.", "relaxations with a learned potential, and not DFT, 2 runs (102 to 107 atoms): 2 to 11 s each on one shared H100.", "rev-vdW-DF2 relaxation of a slab in our DFT code, 9 runs (102 to 107 atoms): 54 to 438 s each on 16 vCPUs (AMD EPYC, Intel Xeon).", "rev-vdW-DF2 single point on a slab in our DFT code, with a search for lower electronic states, 4 runs (102 to 107 atoms): 35 to 361 s each on 16 vCPUs (AMD EPYC, Intel Xeon).", "a search for a fragment's poses with the learned potential PET-MAD (107 atoms): 672 s on 16 vCPUs (AMD EPYC).", "r²SCAN+rVV10 single point on a slab in our DFT code, with a search for lower electronic states, 2 runs (102 to 107 atoms): 143 to 144 s each on 16 vCPUs (AMD EPYC).", "optB88-vdW single point on a slab in our DFT code, with a search for lower electronic states, 2 runs (102 to 107 atoms): 155 to 178 s each on 16 vCPUs (Intel Xeon).", "RPBE single point on a slab in our DFT code, with a search for lower electronic states, 2 runs (102 to 107 atoms): 34 to 53 s each on 16 vCPUs (AMD EPYC, Intel Xeon).", "rev-vdW-DF2 force constants of an adsorbate by finite differences in our DFT code (107 atoms): 1,086 s on 16 vCPUs (Intel Xeon)."]}